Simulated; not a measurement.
{"formula": "Mg(NH3)(H5BN)2", "space_group": "P2_1/c", "property": "relaxed structure and formation energy", "method": {"name": "r²SCAN+rVV10", "program": "dft", "known_error": "On layered crystals in our tests, it missed measured formation enthalpies by 0.08 eV per atom and volumes by 1.9% on average. Its competing phases and elements may have used one too. Put on one zero, their energies agreed within 0.13 meV per atom in nine of ten, but about one magnetic run in fifty ended in another state."}, "notes": ["The hull is built from a list of measured and predicted phases of these elements, in the same method. Most of those were relaxed by a learned potential and then loosely by DFT, which in a few left the potential's cell as it was.", "The formation energy leaves out zero-point energy, which matters with so much hydrogen, and in our tests those of compounds rich in N–H bonds lay 0.06 to 0.19 eV per atom below their measured enthalpies.", "A label such as N1 counts that element's sites, in the structure's order.", "Our list of phases has no other structure of this formula, so none was compared.", "The gap in r²SCAN+rVV10 is typically 20 to 30% too narrow, by our tests."], "structure": {"cell": {"a": 7.816, "b": 8.923, "c": 8.526, "beta": 95.29}, "sites": [["N", "4e", 0.0322, 0.0038, 0.2164], ["N", "4e", 0.3311, 0.6081, 0.9724], ["N", "4e", 0.414, 0.1241, 0.165], ["H", "4e", -0.0023, 0.0802, 0.1305], ["H", "4e", 0.0118, 0.0584, 0.318], ["H", "4e", 0.0577, 0.6995, 0.9955], ["H", "4e", 0.0583, 0.0788, 0.7943], ["H", "4e", 0.2197, 0.7175, 0.1868], ["H", "4e", 0.2608, 0.1561, 0.6718], ["H", "4e", 0.2448, 0.6492, 0.498], ["H", "4e", 0.3158, 0.507, 0.0253], ["H", "4e", 0.2743, 0.224, 0.3702], ["H", "4e", 0.3985, 0.1451, 0.0472], ["H", "4e", 0.4548, 0.6384, 0.0056], ["H", "4e", 0.4758, 0.1624, 0.8163], ["H", "4e", 0.4578, 0.6056, 0.3112], ["Mg", "4e", 0.2917, 0.5712, 0.7283], ["B", "4e", 0.2083, 0.7228, 0.0401], ["B", "4e", 0.3531, 0.2375, 0.7582]], "relaxed_in": "r²SCAN+rVV10", "before_relaxation": {"source": "a calculated one from the Materials Project", "space_group": "P2_1/c", "cell": {"a": 8.094, "b": 9.035, "c": 8.865, "beta": 95.41}, "sites": [["N", "4e", 0.0352, 0.0127, 0.2183], ["N", "4e", 0.314, 0.6087, 0.9671], ["N", "4e", 0.3986, 0.1186, 0.1633], ["H", "4e", 0.0128, 0.0913, 0.1353], ["H", "4e", 0.0173, 0.0674, 0.3166], ["H", "4e", 0.0521, 0.7045, 0.991], ["H", "4e", 0.0606, 0.0621, 0.7963], ["H", "4e", 0.2082, 0.7187, 0.1754], ["H", "4e", 0.2257, 0.1821, 0.6897], ["H", "4e", 0.2364, 0.6482, 0.4937], ["H", "4e", 0.294, 0.5071, 0.0143], ["H", "4e", 0.319, 0.2243, 0.3845], ["H", "4e", 0.3816, 0.1415, 0.0496], ["H", "4e", 0.4357, 0.6326, 0.0004], ["H", "4e", 0.462, 0.1476, 0.766], ["H", "4e", 0.4772, 0.5964, 0.3161], ["Mg", "4e", 0.282, 0.5757, 0.7282], ["B", "4e", 0.1989, 0.7254, 0.0335], ["B", "4e", 0.3491, 0.2418, 0.7549]]}}, "values": {"formation_energy_eV_per_atom": -0.421, "energy_above_hull_meV_per_atom": 13, "cohesive_energy_eV_per_atom": 3.54, "band_gap_eV": 5.57, "gap_is_direct": false, "least_direct_gap_eV": 5.67, "density_g_per_cm3": 1.13, "volume_Å3_per_atom": 7.79, "magnetic_order": "none", "dimensions_of_bonding": 2, "is_polar": false, "nearest_neighbours_Å": {"N–H": 1.02, "H–B": 1.22, "H–Mg": 1.99}, "neighbours": {"N1": "3 H at 1.02 Å and 1 Mg at 2.13 Å", "N2 and N3": "2 H at 1.02 Å (105° apart), 1 B at 1.55 to 1.57 Å and 1 Mg at 2.08 to 2.10 Å", "H1": "1 N at 1.02 Å, facing 1 N at 3.04 Å (N–H···N 122°, beyond van der Waals contact)", "H2, H4, H8 and H10": "1 N at 1.02 Å", "H3, H6 and H9": "1 B at 1.22 to 1.23 Å", "H5, H7 and H12": "1 B at 1.24 to 1.25 Å and 1 Mg at 1.99 to 2.08 Å", "H11 and H13": "1 N at 1.02 Å, facing 1 N at 2.76 to 2.97 Å (N–H···N 111 to 115°, beyond van der Waals contact)", "Mg": "3 H (1 at 1.99, 1 at 2.06 and 1 at 2.08 Å) and 3 N (1 at 2.08, 1 at 2.10 and 1 at 2.13 Å) [MgH₃N₃ octahedron, uneven bonds, angles 60 to 111°]", "B1 and B2": "3 H at 1.22 to 1.25 Å and 1 N at 1.55 to 1.57 Å"}, "lowest_mixture_of_other_formulas": [{"formula": "H2", "space_group": "I4/mmm", "share_of_atoms": 0.526, "formation_energy_eV_per_atom": -0.004, "structure_is_from": "the Materials Project"}, {"formula": "BN", "space_group": "P6_3/mmc", "share_of_atoms": 0.21, "formation_energy_eV_per_atom": -1.409, "structure_is_from": "the Materials Project"}, {"formula": "Mg(NH2)2", "space_group": "I4_1/acd", "share_of_atoms": 0.184, "formation_energy_eV_per_atom": -0.614}, {"formula": "MgH2", "space_group": "P4_2/mnm", "share_of_atoms": 0.079, "formation_energy_eV_per_atom": -0.277, "structure_is_from": "the Materials Project"}], "energy_above_that_mixture_meV_per_atom": 13}, "notes_on_the_results": {"notes": ["DFT reaches this structure both by itself and after a learned potential has taken the relaxation's first steps. No distortion of lower symmetry was looked for, except any that an order of spins or orbitals brings, so the crystal may be unstable against one.", "The strongest bonds, judged by their lengths, form layers, and the shortest contact between those is H–H at 2.09 Å. Between atoms other than H it is N–B at 3.52 Å.", "The formation energy is relative to N₂ molecules, H₂ molecules, hcp Mg and α-rhombohedral B.", "No moments survive from a start with parallel spins.", "The band gap is indirect, from a point near k = (0.04, 0, 0.4) to a point near k = (0.09, 0.38, −0.04). The least direct gap lies at a point near k = (0, 0.22, 0). Here k is in the reciprocal axes of the conventional cell."]}, "run_times": {"relaxation_and_ground_state": ["The learned potential PET-MAD, first guess at the structure, which DFT may not use (76 atoms): 25 s on 4 vCPUs (Intel Xeon).", "r²SCAN+rVV10 single point, 2 runs (76 atoms, spin-polarised): 12 s (16 k-points) and 19 s (3×3×3 k-mesh) on 16 vCPUs (AMD EPYC).", "r²SCAN+rVV10 relaxation, 3 runs (76 atoms): from 17 s (72 k-points, 2 steps) to 36 s (3×3×3 k-mesh, 12 steps) on 16 vCPUs (AMD EPYC), summing to 74 s.", "r²SCAN+rVV10 single point with band energies, 3 runs (76 atoms, 3×3×3 k-mesh): from 16 s (bands at 35 k-points) to 32 s (bands at 70 k-points) on 16 vCPUs (AMD EPYC), summing to 65 s.", "Together these used 47 vCPU-minutes."]}}